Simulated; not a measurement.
{"formula": "K3BiOs2O9", "space_group": "P-3m1", "property": "magnetic ground state among collinear orders", "method": {"name": "r²SCAN", "program": "dft", "known_error": "On oxides and halides that come out as metals without a U in our tests, it told rightly whether a magnet has a net moment or is an antiferromagnet in 25 of 44, and gave moments to 32 of 38 that have no magnetic order. Its competing phases and elements may have used any of our builds. Put on one zero, their energies agreed within 0.13 meV per atom in nine of ten, but about one magnetic run in fifty ended in another state."}, "notes": ["The moments are spins alone, and a site's is that within a sphere whose radius is about 0.4 of its atom's shortest bond. That holds only a third to three quarters of a 4d or 5d ion's spin.", "A label such as O2 counts that element's sites, in the structure's order.", "The values with spin–orbit coupling rest on a further run, with no atom moved and the spins started along c. All the others leave it out.", "Without a U, r²SCAN can turn an insulating oxide or halide with moments into a metal.", "The magnetic orders were compared without spin–orbit coupling, which is strong on Os, and can change which is lowest.", "r²SCAN can give a metal moments that are too large, or that the real one lacks, and can choose the wrong order."], "caution": "Some of these results are doubtful; see the notes after them.", "structure": {"cell": {"a": 5.722, "c": 7.176}, "sites": [["K", "1a", 0, 0, 0], ["K", "2d", "1/3", "2/3", 0.3337], ["Bi", "1b", 0, 0, 0.5], ["Os", "2d", "1/3", "2/3", 0.852], ["O", "3e", 0.5, 0, 0], ["O", "6i", 0.1803, 0.8197, 0.6991]], "relaxed_in": "r²SCAN", "starting_structure": "a calculated one from the Alexandria database"}, "values": {"magnetic_order": "antiferromagnetic", "kind_of_order_is_decided_in_this_method": true, "net_moment_μB_per_formula_unit": 0.0, "site_moments_μB": {"Os": [0.4, -0.4], "O2": [0.04, -0.04]}, "with_spin_orbit": {"sizes_of_spin_moments_μB": {"Os": 0.36}}, "without_it_on_the_same_k_points": {"sizes_of_spin_moments_μB": {"Os": 0.39}}, "list_of_orders": [{"order": "the ground state's order (spins opposed in all of the Os–Os pairs at 3.91 Å and none at 6.05 Å)", "energy_meV_per_magnetic_atom": -10.0}, {"order": "spins opposed in 2/3 of the Os–Os pairs at 3.91 Å and 2/3 at 6.05 Å", "energy_meV_per_magnetic_atom": -3.2}, {"order": "spins opposed in all of the Os–Os pairs at 3.91 Å and all at 6.05 Å (0.3 μB on Os)", "energy_meV_per_magnetic_atom": -1.9}, {"order": "no moments", "energy_meV_per_magnetic_atom": 0}]}, "ground_state": {"method": "r²SCAN", "program": "dft", "energy_above_hull_meV_per_atom": 57}, "notes_on_the_results": {"notes": ["By their coarse meshes of k-points, the list's energies can be several meV off.", "Spins are opposed in all of the Os–Os pairs at 3.93 Å. The spins form (001) layers 2.1 to 5.1 Å apart, two up and two down. The pairs that O bridges at over 140° are Os–O–Os at 3.93 Å (180°), all opposed.", "This is the lowest state found from ten collinear starts. The list's distances and energies, per Os, are from rougher runs with fewer k-points, on the structure relaxed from parallel spins. With the two compared states relaxed and with the full k-points, this state lies 8.1 meV per Os below the state without moments."]}}